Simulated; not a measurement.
{"material": "amorphous As₃₅Te₆₀Se₅", "nominal_atomic_percent": {"As": 35.0, "Se": 5.0, "Te": 60.0}, "how_its_cells_were_made": "A learned potential (a NEP) cooled 6 melts of about 100 atoms (starting temperature 1200 K) at 0.7 K/ps, under 0.3 GPa, and another, PET-MAD, annealed them. VASP, in r²SCAN+rVV10 without spin, then relaxed each glass's atoms and volume at 0 K. The melts were cooled under a load, which was chosen to bring six trial glasses near their measured densities. So fast a quench leaves more disorder than a real glass has, and the composition may really crystallise or unmix.", "cell": "Number 6 of 6. One cell's values scatter about the glass's.", "atoms_in_the_cell": {"As": 36, "Se": 5, "Te": 61}, "structure": {"method": "A learned potential's quench, last relaxed in r²SCAN+rVV10 by our DFT code.", "cubic_cell_side_angstrom": 14.976, "positions_angstrom": {"As": [[8.48, 14.57, 3.45], [3.62, 6.75, 2.93], [12.19, 12.29, 0.06], [5.54, 0.26, 13.55], [2.76, 12.81, 14.4], [1.75, 0.31, 11.24], [3.3, 0.23, 14.67], [11.43, 12.57, 12.68], [11.73, 4.05, 14.44], [0.89, 0.35, 3.85], [14.38, 9.01, 6.7], [10.21, 3.47, 5.69], [2.01, 6.5, 8.6], [5.68, 12.13, 14.22], [4.43, 3.85, 8.22], [4.68, 0.02, 1.77], [5.23, 12.72, 4.65], [10.21, 6.49, 2.54], [7.43, 14.2, 6.95], [5.36, 13.85, 10.86], [13.73, 1.47, 9.5], [6.29, 7.47, 9.23], [9.36, 13.59, 13.79], [6.1, 11.04, 9.09], [8.04, 5.83, 12.36], [10.38, 5.92, 6.27], [12.15, 11.76, 7.56], [2.04, 7.81, 1.34], [0.94, 10.19, 8.24], [13.18, 4.68, 12.52], [4.89, 5.59, 10.01], [5.9, 0.08, 5.16], [6.64, 14.05, 0.52], [10.65, 13.83, 2.5], [9.84, 12.19, 0.83], [11.84, 6.82, 4.44]], "Se": [[3.62, 13.15, 2.89], [9.47, 14.42, 5.64], [4.71, 12.96, 8.6], [14.66, 2.76, 12.84], [11.82, 0.65, 8.35]], "Te": [[10.85, 3.79, 10.54], [10.78, 10.08, 12.16], [1.78, 10.16, 2.53], [5.7, 2.82, 14.22], [5.72, 9.96, 0.77], [7.79, 11.76, 12.68], [10.93, 3.69, 3.12], [2.03, 4.05, 1.87], [11.05, 0.77, 0.74], [13.87, 11.31, 9.51], [7.73, 6.83, 4.08], [3.93, 9.12, 4.24], [0.01, 7.8, 2.96], [11.0, 9.17, 5.34], [8.06, 8.76, 0.0], [7.57, 1.47, 8.33], [13.12, 9.83, 0.23], [13.72, 9.72, 12.51], [2.15, 12.74, 11.82], [12.47, 5.42, 7.86], [9.0, 2.5, 1.51], [11.31, 6.63, 0.04], [3.71, 0.56, 6.51], [14.48, 6.19, 14.34], [6.64, 4.53, 3.03], [9.73, 3.06, 13.01], [13.31, 0.76, 12.01], [3.53, 3.27, 12.57], [12.21, 10.68, 3.42], [10.4, 12.94, 9.08], [1.72, 9.66, 13.32], [1.86, 3.87, 8.78], [0.31, 13.16, 0.51], [14.59, 12.09, 4.74], [7.81, 14.81, 10.6], [9.38, 10.29, 9.28], [6.72, 8.04, 11.79], [1.89, 11.81, 6.43], [0.31, 7.36, 10.41], [7.59, 10.49, 6.99], [14.23, 4.08, 5.06], [13.57, 1.48, 4.63], [10.19, 6.48, 10.95], [13.17, 13.93, 6.54], [7.65, 3.28, 5.67], [2.34, 5.54, 14.08], [9.57, 9.23, 2.27], [4.27, 9.14, 8.92], [0.71, 14.77, 8.86], [4.13, 1.16, 10.35], [2.69, 2.2, 4.46], [5.34, 6.2, 1.0], [2.84, 7.55, 11.99], [4.1, 5.14, 5.91], [12.85, 8.06, 8.75], [0.98, 7.01, 6.19], [5.67, 7.42, 6.09], [7.08, 4.24, 10.48], [14.39, 4.82, 2.29], [0.36, 0.79, 1.3], [7.39, 12.16, 3.22]]}}, "density": {"method": "The volume that VASP's r²SCAN+rVV10 gave after the learned potential's quench.", "known_error": "It was about 4% under the measured density in 32 chalcogenide glasses and films.", "g_per_cm3": 5.38}, "thermal_conductivity": {"method": "Calculated by the harmonic theory of Allen and Feldman, in r²SCAN+rVV10 without spin, by our plane-wave PAW DFT code. That relaxed the cell's atoms again at its volume, to 0.003 eV/Å, and found its force constants by perturbation theory, at 300 eV and Γ. They were interpolated to 4×4×4 wavevectors. The long-ranged forces of the Born charges are left out in this cell, where the filled and empty levels at that k-point, which may be a defect's, lie within 0.5 eV, and the levels there are smeared by 0.05 eV. A mode's diffusivity sums its couplings to the others by the heat flux, and we gave that sum's delta function a Gaussian's standard deviation of 0.29 meV, which is four spacings of the lower half of the modes. The modes have Bose–Einstein statistics, and the structure is frozen at every temperature. Anharmonicity, the long free paths of sound waves, any electrons' heat and a film's interfaces are left out.", "known_error": "It usually reads low, and it failed its check on changes. For about 35 chalcogenide glasses and films at room temperature, it gave a median of about 0.75 of the measured value, and 0.6 to 1.15 for eight in ten. Most bulk selenides read about 0.7, as did Ge₂Sb₂Te₅, the best-measured film, while one laboratory's films and two Te-rich glasses mostly read high. It followed the changes among bulk Ge–Ga–Se glasses, but among like tellurides it did worse than assuming none. Other temperatures are unchecked, and many such glasses soften or crystallise below 600 K.", "at_300_k_w_per_m_k": 0.132, "along_x_y_and_z_at_300_k_w_per_m_k": [0.13, 0.128, 0.138], "by_temperature_w_per_m_k": {"100 K": 0.125, "150 K": 0.129, "200 K": 0.131, "250 K": 0.131, "300 K": 0.132, "400 K": 0.132, "500 K": 0.133, "600 K": 0.133}}, "run_times": ["r²SCAN+rVV10 relaxation, perturbation theory and Allen–Feldman sums in our DFT code (102 atoms): 3,944 s on 16 vCPUs (AMD EPYC)."]}